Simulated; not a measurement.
{"formula": "SrIrO3", "space_group": "P-1", "property": "Mössbauer parameters", "of": {"nucleus": "193Ir"}, "method": {"name": "r²SCAN", "program": "our DFT code", "known_error": "In our tests its isomer shifts missed 7 measured ones by 0.12 mm/s on average, of a range of 2.5, but none was in an alloy."}, "notes": ["The parameters are for atoms at rest. They are calculated with harder PAW data than usual. Velocities are for the γ ray of 73 keV. The splitting has the sign of eQVzz, for the ground level's tabulated quadrupole moment Q of +751 mb (Stone, IAEA, INDC(NDS)-0833, 2021). A site's number counts its element's sites in the structure's order.", "The hyperfine field rests on the calculated magnetic order, leaves out its orbital and dipolar parts, which can be as large, and isn't given as a value. It has hardly been tested at this nucleus, and may be several times off.", "The isomer shift is against Ir metal, from the density at the nucleus by a straight line that is fitted to the measured shifts of 7 sites. So few sites make the known error itself unsure, and five of them are complex ions, which we calculated in salts of our own choice. We have compared this nucleus's splitting with measurement in only one oxide, where they agreed.", "Spin–orbit coupling is left out, which can move the gradients at and beside Ir. In our tests it moved some heavy elements' by next to nothing, and Bi's in Bi₂Se₃ by over half.", "The gradients are those of the magnetic state, whose order, uneven filling of the orbitals or slight distortion can give a site a gradient or an asymmetry that the structure's symmetry forbids.", "In our repeats, our DFT code's and VASP's largest splittings of this nucleus differed by over a quarter in 8 of 34 crystals.", "The gradient at Ir depends on how its open d shell is filled, which spin–orbit coupling, left out here, can change. In our tests on four salts of Fe with nearly degenerate d orbitals, the splittings were mostly 1.6 to 3 times too large.", "Where the asymmetry is near 1, the signs and Vzz's axis say little.", "The remaining notes are on the crystal's structure and ground state.", "Without a U, r²SCAN can turn an insulating oxide or halide with moments into a metal.", "r²SCAN can give a metal moments that are too large, or that the real one lacks, and can choose the wrong order."], "caution": "The crystal's structure or ground state is in some doubt; see the notes after the results.", "values": {"sites": {"Ir1": {"isomer_shift_mm_per_s": -0.91, "contact_hyperfine_field_T": null}, "Ir2": {"isomer_shift_mm_per_s": -1.01, "contact_hyperfine_field_T": null}, "Ir3": {"isomer_shift_mm_per_s": -1.33, "contact_hyperfine_field_T": null}, "Ir4": {"isomer_shift_mm_per_s": -1.2, "contact_hyperfine_field_T": null}}, "mean_isomer_shift_mm_per_s": -1.16}, "structure": {"cell": {"a": 5.568, "b": 5.577, "c": 14.079, "alpha": 91.7, "beta": 91.59, "gamma": 119.71}, "sites": [["Sr", "2i", 0.0005, 0.0028, 0.2498], ["Sr", "2i", 0.329, 0.6534, 0.3997], ["Sr", "2i", 0.3489, 0.6736, 0.1014], ["Ir", "1a", 0, 0, 0], ["Ir", "1b", 0, 0, 0.5], ["Ir", "2i", 0.3153, 0.6461, 0.8443], ["Ir", "2i", 0.3521, 0.6835, 0.6559], ["O", "2i", 0.0227, 0.4954, 0.7354], ["O", "2i", 0.0725, 0.2775, 0.9038], ["O", "2i", 0.0749, 0.786, 0.9019], ["O", "2i", 0.2049, 0.3974, 0.5473], ["O", "2i", 0.2092, 0.92, 0.5986], ["O", "2i", 0.2822, 0.076, 0.4044], ["O", "2i", 0.4, 0.2062, 0.0458], ["O", "2i", 0.496, 0.5021, 0.7496], ["O", "2i", 0.4989, 0.0243, 0.2361]], "relaxed_in": "r²SCAN", "starting_structure": "a calculated one from the Materials Project"}, "ground_state": {"method": "r²SCAN", "program": "our DFT code", "energy_above_hull_meV_per_atom": 38, "magnetic_order": "ferrimagnetic"}, "notes_on_the_results": {"notes": ["At Ir1 the calculation gives a contact hyperfine field of +52.0 T, counted as positive along the crystal's net spin moment.", "At Ir2 the calculation gives a contact hyperfine field of −39.4 T, counted as positive along the crystal's net spin moment.", "At Ir3 the calculation gives a contact hyperfine field of −5.8 T, counted as positive along the crystal's net spin moment.", "At Ir4 the calculation gives a contact hyperfine field of −30.5 T, counted as positive along the crystal's net spin moment.", "By Löwdin's projections, Ir1's d orbitals hold 6.92 electrons, and dxy + dx²−y² − (dxz + dyz)/2 − dz² is +0.27, with z along the axis of Vzz; Ir3's d orbitals hold 7.13 electrons, and dxy + dx²−y² − (dxz + dyz)/2 − dz² is +0.24, with z along the axis of Vzz; Ir4's d orbitals hold 7.09 electrons, and dxy + dx²−y² − (dxz + dyz)/2 − dz² is +0.26, with z along the axis of Vzz. These counts move charge from anions to cations, so they compare only between sites with like neighbours, and to about 0.03 electron. A positive imbalance makes Vzz more positive, but uneven p orbitals, which aren't counted, often outweigh it.", "The remaining notes are on the crystal's structure and ground state.", "The crystal's structure is within 0.1 Å of space group C2/c.", "The crystal's relaxation began in space group Cmcm with 30 atoms in the primitive cell, and didn't keep that symmetry.", "The crystal lies 38 meV per atom above another structure of this formula, one built by analogy with a form of CaIrO₃, in space group Cmcm.", "Against the structure on which the magnetic orders were first compared, the lowest one's relaxation strains the crystal by up to 3.4% and shifts atoms by up to 0.98 Å.", "The ground state leaves out spin–orbit coupling, which is strong on Ir, and can change or remove the moments, and with them the order and any gap.", "A further run with spin–orbit coupling ended with markedly other moments than the ground state's, which may or may not be the coupling's doing."]}, "run_times": {"this_property": ["Our DFT code, r²SCAN single point with electric field gradients, 2 runs (60 atoms, spin-polarised, 800 eV cutoff): 12 min (84 k-points) and 15 min (144 k-points) on 32 vCPUs (Intel Xeon).", "Our DFT code, r²SCAN single point (60 atoms, 120 k-points, spin-polarised): 17 min on 16 vCPUs (Intel Xeon).", "Together these used 19 vCPU-hours."]}}